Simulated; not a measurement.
{"formula": "Th2N2Se", "space_group": "P-3m1", "property": "lattice thermal conductivity", "of": {"temperature_K": 600}, "method": {"name": "the phonons' Boltzmann equation with three-phonon, four-phonon and isotope scattering, and wave-like tunnelling between branches, on forces from r²SCAN", "program": "The DFT code, phono3py 4.13 and FourPhonon 1.3, with our own scripts for the force constants", "known_error": "In our test of r²SCAN near 300 K on 44 crystals that are bonded in three dimensions, it lay typically 13% above single crystals' measured values and 50% above polycrystals', and one in ten was off by a factor of 2."}, "notes": ["The crystal is taken as perfectly ordered, and any mixing of its elements on one kind of site, as in a solid solution, would usually lower the conductivity, and greatly if their masses differ widely.", "The conductivity is a mean over directions, for the perfect lattice as it is at 0 K, whether or not that survives to this temperature.", "The force constants were fitted to the forces in 114 randomly displaced supercells, with Born charges found by perturbation theory with r²SCAN.", "The strongest bonds set the cubic forces' share, which says little of a loosely held atom.", "The carriers' medians are weighted by the heat that each mode carries, and that of the free path needn't be the product of the other two. These medians follow whichever modes still carry the heat, so more scattering can raise them.", "The carriers' speed along a direction is only its part that way, and the figures that name no direction are of the mean.", "Branches are counted from the lowest at each wavevector.", "The phonons' mesh has 2,601 wavevectors, and a listed mode's share of the heat is that of all its equivalent wavevectors together. The modes nearest Γ also stand for the longer waves that the mesh misses, so their shares, and those of the lowest frequencies, depend on the mesh.", "Tunnelling between branches is in the conductivity, and is left out of the shares of the heat and of the medians.", "The grains' walls are taken to scatter every phonon. The values by axis within one grain include tunnelling.", "Wavevectors q are in the reciprocal axes of the conventional cell.", "The vibrations are calculated without spin–orbit coupling, which can shift them with such heavy atoms.", "The remaining notes are on the crystal's structure and ground state.", "The gap in r²SCAN is typically 20 to 30% too narrow, by our tests."], "caution": "The crystal's structure or ground state is in some doubt; see the notes after the results.", "structure": {"cell": {"a": 4.04, "c": 7.194}, "sites": [["Th", "2d", "1/3", "2/3", 0.2966], ["N", "2d", "1/3", "2/3", 0.6259], ["Se", "1a", 0, 0, 0]], "relaxed_in": "r²SCAN", "starting_structure": "a calculated one from the Materials Project"}, "values": {"conductivity_W_per_m_K": 7.1, "conductivity_by_axis_W_per_m_K": {"a": 8.8, "b": 8.8, "c": 3.8}, "isotopically_pure_conductivity_W_per_m_K": 7.2, "conductivity_in_100_nm_grains_W_per_m_K": 5.1, "conductivity_by_axis_within_one_100_nm_grain_W_per_m_K": {"a": 6.4, "b": 6.4, "c": 2.6}, "frequency_below_which_heat_is_carried_in_100_nm_grains_cm-1": {"50%": 81, "90%": 150}, "percent_of_heat_by_the_lowest_three_branches_in_100_nm_grains": 76, "lattice_thermal_diffusivity_mm2_per_s": 3.6, "isochoric_heat_capacity_MJ_per_m3_K": 1.95, "heat_carriers": {"median_free_path_nm": 27, "median_speed_km_per_s": 2.1, "median_lifetime_ps": 13, "percent_of_heat_capacity_that_carries_half_the_heat": 4.0}, "heat_carriers_along_the_best_direction": {"median_speed_km_per_s": 1.6, "median_lifetime_ps": 12, "percent_of_heat_capacity_that_carries_half_the_heat": 2.7}, "heat_carriers_along_the_worst_direction": {"median_speed_km_per_s": 1.6, "median_lifetime_ps": 15, "percent_of_heat_capacity_that_carries_half_the_heat": 0.74}, "frequency_below_which_heat_is_carried_cm-1": {"50%": 73, "90%": 124}, "percent_of_heat_by_frequency_cm-1": {"0 to 50": 30, "50 to 100": 49, "100 to 150": 14, "150 to 200": 2, "200 to 250": 0, "250 to 300": 0, "300 to 350": 1, "over 350": 4}, "percent_of_heat_by_branch": {"1": 30, "2": 28, "3": 23, "4": 7, "5": 3, "6": 1, "7 to 15": 8}, "modes_that_carry_the_most_heat": [{"branch": 3, "at": "q = (1/17, 0, 0)", "equivalent_wavevectors": 6, "frequency_cm-1": 26, "speed_km_per_s": 4.7, "lifetime_ps": 52, "percent_of_heat": 2.9}, {"branch": 1, "at": "q = (1/17, 1/17, 0)", "equivalent_wavevectors": 6, "frequency_cm-1": 23, "speed_km_per_s": 2.3, "lifetime_ps": 190, "percent_of_heat": 2.0}, {"branch": 2, "at": "q = (0, 1/17, 1/9)", "equivalent_wavevectors": 6, "frequency_cm-1": 20, "speed_km_per_s": 2.6, "lifetime_ps": 100, "percent_of_heat": 1.5}, {"branch": 3, "at": "q = (1/17, 0, 1/9)", "equivalent_wavevectors": 6, "frequency_cm-1": 35, "speed_km_per_s": 4.4, "lifetime_ps": 27, "percent_of_heat": 1.1}, {"branch": 1, "at": "q = (0, 2/17, 1/9)", "equivalent_wavevectors": 6, "frequency_cm-1": 29, "speed_km_per_s": 2.1, "lifetime_ps": 150, "percent_of_heat": 1.1}, {"branch": 3, "at": "q = (1/17, 1/17, 0)", "equivalent_wavevectors": 6, "frequency_cm-1": 45, "speed_km_per_s": 4.5, "lifetime_ps": 28, "percent_of_heat": 1.0}, {"branch": 1, "at": "q = (1/17, 0, 0)", "equivalent_wavevectors": 6, "frequency_cm-1": 13, "speed_km_per_s": 2.4, "lifetime_ps": 69, "percent_of_heat": 1.0}, {"branch": 3, "at": "q = (0, 0, 1/9)", "equivalent_wavevectors": 2, "frequency_cm-1": 23, "speed_km_per_s": 4.5, "lifetime_ps": 59, "percent_of_heat": 1.0}], "heat_capacity_weighted_anharmonic_linewidth_percent_of_frequency": 1.7, "cubic_forces_at_classical_thermal_displacements_percent_of_harmonic": 17, "four_phonon_percent_of_heat_carrying_phonons_scattering": 11, "tunnelling_percent_of_conductivity": 2}, "ground_state": {"method": "r²SCAN", "program": "dft", "energy_above_hull_meV_per_atom": 0, "magnetic_order": "none"}, "notes_on_the_results": {"notes": ["The conductivity would be 16% higher without four-phonon scattering, and 2% lower in the relaxation-time approximation.", "Our own correction for the longest sound waves, which phono3py's mesh samples poorly, gives 5% of the conductivity.", "By the fitted force constants, the lowest optical mode at Γ is 98 cm⁻¹, moving the atoms mostly perpendicular to c, with 100% of its kinetic energy on Th; and the lowest mode of the waves that double the cell, at A, is 48 cm⁻¹, moving the atoms mostly perpendicular to c, with 95% of its kinetic energy on Th. A mode can be low because its atoms are heavy, so these shares needn't show which atom is held most loosely.", "A separate calculation of its harmonic spectrum, by frozen waves, found no imaginary mode at its own wavevectors.", "The remaining notes are on the crystal's structure and ground state.", "Learned potentials relaxed some other structures of this formula and put them higher, and DFT didn't calculate them, so one may still be lower."]}, "run_times": {"this_property": ["Drawing of randomly displaced supercells: 1 s on 4 vCPUs (AMD EPYC).", "r²SCAN single point, 112 runs: from 12 s (20 atoms, 2×2×2 k-mesh) to 39 s (25 atoms, 18 k-points) on 4 vCPUs (AMD EPYC), summing to 44 min.", "r²SCAN single point, 6 runs (30 atoms): from 15 s (18 k-points) to 24 s (36 k-points) on 16 vCPUs (AMD EPYC), summing to 1.9 min.", "r²SCAN DFPT permittivity and Born charges with their ground state (5 atoms, 196 k-points, further k-points of its own for the field's response): 30 s on 4 vCPUs (AMD EPYC).", "phono3py and FourPhonon, phonon Boltzmann transport with three-phonon scattering and randomly sampled four-phonon processes, after a fit of force constants to given forces (5 atoms, 2,601 three-phonon q-points): 2.7 min on 16 vCPUs (Intel Xeon).", "Together these used 4.2 vCPU-hours."]}}